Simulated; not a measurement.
{"formula": "Ni4AgZn5", "space_group": "P4/mmm", "property": "Bader charges", "method": {"name": "r²SCAN, with Bader's analysis of the density", "program": "our DFT code", "known_error": "In our tests on over 100 crystals, our DFT code's and VASP's mean charges of an element differed by 0.01 e in the median, and by about 0.3 e at most, in perchlorates, where our DFT code's match a calculation with all the electrons."}, "notes": ["A Bader charge is not an oxidation state: in a salt it's usually smaller, and in an alloy it also counts how the atoms share the space.", "Our own script averages the atoms' charges, and gives any maximum of the density on a bond between two like atoms of a non-metal or metalloid to those atoms.", "Electrons between the atoms, as in an electride, count as an atom's unless the density has a maximum there."], "values": {"mean_charges_e": {"Ni": -0.24, "Ag": -0.2, "Zn": 0.23}, "mean_basin_volumes_Å3": {"Ni": 12.1, "Ag": 16.9, "Zn": 11.6}}, "structure": {"cell": {"a": 2.723, "c": 16.671}, "sites": [["Ni", "2g", 0, 0, 0.218], ["Ni", "2g", 0, 0, 0.4062], ["Ag", "1a", 0, 0, 0], ["Zn", "1d", 0.5, 0.5, 0.5], ["Zn", "2h", 0.5, 0.5, 0.124], ["Zn", "2h", 0.5, 0.5, 0.3125]], "relaxed_in": "r²SCAN", "starting_structure": "a calculated one from the Alexandria database"}, "ground_state": {"method": "r²SCAN", "program": "our DFT code", "energy_above_hull_meV_per_atom": 12, "magnetic_order": "none"}, "run_times": {"this_property": ["Our DFT code, r²SCAN single point with Bader charges (10 atoms, 676 k-points): 32 s on 4 vCPUs (AMD EPYC)."]}}